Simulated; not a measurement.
{"formula": "RhV3S8", "space_group": "C2", "property": "band gap", "method": {"name": "HSE06, without phonons or spin–orbit coupling", "program": "dft", "known_error": "In our tests on 44 magnetic insulators of 3d metals, HSE06 missed the measured gap, mostly an edge of absorption, by 0.7 eV on average, and was usually too wide."}, "notes": ["The least direct gap is taken within one spin.", "HSE06's band edges were sought on its k-mesh, at points where the ground state's bands lie at or near their edges, and where its own levels pointed to a narrower gap. So a place that symmetry doesn't fix is usually taken from those bands, and is only rough.", "HSE06 can open a false gap in a magnetic chalcogenide, pnictide or intermetallic compound of V, Cr, Fe, Co or Ni that is really a metal, or make a real gap far too wide: in one of our tests three times the measured one.", "Coordinates of k are in the reciprocal axes of the conventional cell.", "The remaining notes are on the crystal's structure and ground state.", "r²SCAN+rVV10 can give a metal moments that are too large, or that the real one lacks, and can choose the wrong order."], "caution": "The crystal's structure or ground state is in some doubt; see the notes after the results.", "values": {"band_gap_eV": 0.49, "gap_type": "between opposite spins", "valence_top_at": "near k = (0.08, 0, 0.1)", "conduction_bottom_at": "zone-boundary point k = (1, 0, −0.5)", "least_direct_gap_eV": 0.6, "least_direct_gap_at": "zone-boundary point k = (1, 0, 0)"}, "structure": {"cell": {"a": 11.338, "b": 6.522, "c": 7.067, "beta": 122.65}, "sites": [["Rh", "2a", 0, 0, 0], ["V", "2a", 0, 0.4399, 0], ["V", "4c", 0.2309, 0.2186, 0.0156], ["S", "4c", 0.0004, 0.23, 0.2616], ["S", "4c", 0.0166, 0.7249, 0.7945], ["S", "4c", 0.2462, 0.4616, 0.2426], ["S", "4c", 0.2464, 0.9539, 0.2341]], "relaxed_in": "r²SCAN+rVV10", "starting_structure": "a calculated one from the Alexandria database"}, "ground_state": {"method": "r²SCAN+rVV10", "program": "dft", "energy_above_hull_meV_per_atom": 44, "band_gap_eV": 0.0, "magnetic_order": "ferromagnetic", "kind_of_order_is_decided_in_this_method": false}, "notes_on_the_results": {"notes": ["The valence top is in the minority spin, and the conduction bottom in the other.", "The remaining notes are on the crystal's structure and ground state.", "The crystal's relaxation began in space group R-3m with 12 atoms in the primitive cell, and didn't keep that symmetry.", "The magnetic order is undecided, since an order that lay near or below parallel spins in rougher runs has no final run on this structure.", "The ground state's bands, in r²SCAN+rVV10, touch or overlap only slightly, and that functional can close a real gap."]}, "run_times": {"this_property": ["HSE06 single point with band energies, 3 runs (12 atoms, 4×4×4 k-mesh, bands at 5 k-points, spin-polarised): 71 to 79 s each on 16 vCPUs (AMD EPYC), summing to 3.8 min.", "PBEsol+U single point, 7 runs (12 atoms, 16 k-points, spin-polarised): 6 to 11 s each on 4 vCPUs (AMD EPYC), summing to 60 s.", "PBEsol+U search for the lowest filling of the orbitals (12 atoms, 16 k-points, spin-polarised, light settings): 27 s on 4 vCPUs (AMD EPYC).", "Together these used 66 vCPU-minutes."]}}